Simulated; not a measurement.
{"material": "amorphous Si₆₂C₃₈ at 2.430 g/cm³", "family": "covalent amorphous films", "design": {"base": "C", "second": "Si", "second_percent": 62, "third": null, "third_percent": 0, "fourth": null, "fourth_percent": 0, "packing": 97}, "nominal_atomic_percent": {"C": 38.0, "Si": 62.0}, "method": "One cell of this glass, which learned potentials quenched from the melt and DFT then relaxed. One cell's values scatter about the glass's. Springs hindered gas molecules from forming while it was hot, and where there is Si they also hinder any O from bonding to C or H. The density is an input. So fast a quench leaves far more dangling bonds than a real film has, and the composition may really crystallise or unmix. VASP then calculated the cells in r²SCAN+rVV10 at one k-point, without spin. A cell counts as relaxed if no force is over 0.15 eV/Å. A learned potential proposes how the ions follow a strain or a field, and directions in which it slides are pinned. That can leave one cell's modulus a fifth too high. The moduli are Voigt's averages, an upper bound. Neighbours are counted within 0.4 Å of the sum of their covalent radii but not across four-membered rings, and their means are over the atoms other than hydrogen. The mean bond length averages each kind of bond's median, and leaves out bonds to hydrogen. The formation energy is from the elements' crystals and molecules, whose runs had their own cutoff and k-meshes, with no correction. The electrons' responses are plain r²SCAN's. The spectrum is of independent electrons on a finer mesh, with the empty bands raised by HSE06's shift. The index is at 633 nm, from ε∞ in a finite field, with that spectrum's dispersion. A defect's absorption can pull a cell's index below √ε∞.", "check_against_measurements": {"summary": "Against measurements on deposited films, at their measured densities, this method's mean error, and its root-mean-square error in a change, were: Young's modulus 15% high and 31% (9 cases, and 4 with no value); index 31% high and 76% (10 cases, and 7 with no value); dielectric constant κ 4% low and 23% (13 cases, and 1 with no value). Over amorphous materials of all sorts, they were 1% high and 2% for 50 bond lengths, and 1% high and 13% for 53 coordination numbers. The index did no better than predicting no change. No formation energy or thermal conductivity was compared.", "properties": {"Young's modulus": {"bar": "missed, with an error in a change of 31%, against a bar of 22% and 143% for predicting no change", "least_change_taken_as_resolved": "37%"}, "dielectric constant κ": {"bar": "missed, with an error in a change of 23%, against a bar of 15% and 40% for predicting no change", "least_change_taken_as_resolved": "27%"}, "mean bond length": {"bar": "missed, with an error in a change of 2.7% among films, against a bar of 2% and 22% for predicting no change", "least_change_taken_as_resolved": "4%"}, "mean coordination number": {"bar": "missed, with an error in a change of 13% (15% among films), against a bar of 10% and 69% for predicting no change", "least_change_taken_as_resolved": "17%"}}, "failed": {"refractive index": "an error in a change of 76%, against a bar of 3.5% and 18% for predicting no change"}}, "atoms_in_the_cell": {"C": 38, "Si": 62}, "density_g_per_cm3": 2.43, "youngs_modulus_gpa": 163.938, "mean_coordination": 3.8, "mean_bond_length_angstrom": 2.028, "formation_energy_ev_per_atom": 0.272, "pressure_gpa": -6.308, "bulk_modulus_gpa": 84.317, "shear_modulus_gpa": 69.705, "failures": [], "structure_from_the_learned_potential": {"cubic_cell_side_angstrom": 11.452, "positions_angstrom": {"C": [[7.193, 8.072, 6.626], [11.019, 0.875, 10.625], [2.113, 2.926, 0.166], [5.495, 9.237, 2.345], [6.731, 4.585, 10.111], [10.97, 4.893, 5.491], [9.355, 2.996, 9.269], [8.176, 6.113, 4.548], [9.848, 10.423, 6.936], [9.744, 9.393, 10.127], [1.021, 7.463, 9.982], [7.275, 7.746, 9.595], [7.983, 9.745, 4.09], [5.04, 3.887, 0.613], [10.592, 6.348, 2.507], [11.445, 4.805, 8.914], [9.103, 2.054, 3.19], [6.132, 0.618, 2.883], [10.758, 11.033, 4.138], [0.882, 9.967, 0.427], [0.609, 1.231, 2.039], [7.669, 2.344, 0.956], [10.176, 8.029, 5.039], [10.58, 3.663, 0.659], [3.024, 5.195, 1.738], [6.374, 3.466, 3.846], [5.691, 6.254, 2.782], [9.364, 11.041, 1.306], [8.073, 4.901, 1.671], [3.352, 10.969, 2.087], [3.474, 2.399, 3.189], [5.045, 6.297, 8.263], [8.101, 8.046, 1.295], [5.238, 6.986, 0.107], [8.559, 5.421, 7.663], [10.192, 7.465, 7.932], [9.7, 6.477, 10.918], [4.672, 10.795, 4.579]], "Si": [[10.671, 10.57, 11.352], [10.315, 0.631, 2.628], [10.255, 4.716, 10.47], [2.621, 1.382, 10.555], [4.902, 1.44, 9.586], [0.512, 0.71, 5.172], [10.851, 9.147, 3.613], [4.522, 6.164, 4.306], [10.662, 8.746, 6.697], [5.007, 3.711, 10.166], [9.148, 6.428, 1.301], [8.202, 8.053, 5.014], [3.84, 9.52, 3.379], [5.931, 9.184, 9.504], [4.341, 0.707, 3.176], [5.728, 6.658, 6.587], [4.717, 5.629, 1.259], [10.068, 6.206, 4.379], [6.719, 9.754, 7.419], [0.327, 2.201, 0.478], [9.084, 3.288, 1.693], [8.248, 7.278, 8.008], [4.096, 8.416, 11.029], [6.067, 11.196, 10.839], [5.182, 11.147, 6.256], [9.306, 1.231, 9.908], [1.809, 11.353, 1.15], [9.191, 10.982, 5.212], [6.334, 10.41, 3.529], [6.238, 7.711, 1.671], [4.666, 10.212, 0.986], [10.748, 7.782, 9.69], [2.364, 6.057, 3.272], [4.488, 3.669, 4.339], [10.49, 5.628, 7.426], [1.553, 5.758, 9.573], [3.746, 5.016, 8.454], [7.157, 2.037, 2.783], [8.033, 0.654, 0.29], [3.438, 3.376, 6.547], [0.935, 4.354, 4.194], [6.934, 2.985, 5.627], [10.761, 2.984, 5.989], [0.046, 4.805, 1.916], [0.295, 10.927, 7.184], [6.901, 3.918, 0.443], [8.932, 10.57, 8.578], [6.03, 6.393, 9.872], [7.516, 5.191, 6.115], [8.114, 4.244, 8.989], [8.907, 9.472, 2.327], [5.118, 1.857, 7.151], [8.528, 8.08, 10.88], [0.703, 1.029, 9.118], [3.473, 3.323, 1.509], [8.923, 1.897, 5.064], [0.701, 7.581, 2.368], [1.812, 4.839, 0.333], [1.585, 2.082, 3.545], [7.114, 5.173, 3.254], [11.041, 3.029, 8.341], [1.649, 8.362, 11.414]]}}, "structure_relaxed_by_dft": {"cubic_cell_side_angstrom": 11.452, "positions_angstrom": {"C": [[7.215, 8.075, 6.636], [11.009, 0.867, 10.633], [2.113, 2.911, 0.134], [5.474, 9.229, 2.333], [6.747, 4.588, 10.102], [10.979, 4.855, 5.471], [9.329, 2.94, 9.207], [8.175, 6.107, 4.542], [9.842, 10.411, 6.934], [9.736, 9.404, 10.127], [1.017, 7.458, 10.022], [7.275, 7.757, 9.598], [7.975, 9.735, 4.096], [5.037, 3.895, 0.591], [10.604, 6.355, 2.487], [11.427, 4.785, 8.928], [9.103, 2.073, 3.195], [6.148, 0.622, 2.897], [10.755, 11.039, 4.15], [0.86, 9.963, 0.467], [0.601, 1.25, 2.056], [7.656, 2.349, 0.955], [10.193, 8.015, 5.025], [10.571, 3.651, 0.634], [3.018, 5.196, 1.732], [6.382, 3.497, 3.814], [5.694, 6.266, 2.763], [9.354, 11.051, 1.321], [8.083, 4.912, 1.645], [3.34, 10.968, 2.108], [3.487, 2.413, 3.181], [5.048, 6.311, 8.27], [8.106, 8.061, 1.29], [5.241, 6.988, 0.093], [8.559, 5.407, 7.644], [10.194, 7.454, 7.932], [9.711, 6.491, 10.904], [4.674, 10.789, 4.592]], "Si": [[10.65, 10.581, 11.369], [10.307, 0.637, 2.638], [10.232, 4.726, 10.468], [2.608, 1.392, 10.516], [4.896, 1.43, 9.623], [0.491, 0.753, 5.198], [10.849, 9.161, 3.614], [4.531, 6.239, 4.284], [10.656, 8.74, 6.69], [5.026, 3.709, 10.152], [9.153, 6.444, 1.29], [8.212, 8.045, 5.019], [3.862, 9.553, 3.393], [5.915, 9.196, 9.502], [4.358, 0.726, 3.19], [5.745, 6.686, 6.592], [4.714, 5.634, 1.249], [10.064, 6.192, 4.373], [6.744, 9.757, 7.432], [0.312, 2.186, 0.468], [9.077, 3.283, 1.68], [8.261, 7.27, 8.009], [4.08, 8.412, 11.025], [6.095, 11.19, 10.868], [5.199, 11.105, 6.277], [9.283, 1.207, 9.911], [1.774, 11.356, 1.207], [9.185, 10.975, 5.216], [6.342, 10.406, 3.53], [6.24, 7.715, 1.651], [4.644, 10.221, 0.99], [10.73, 7.781, 9.692], [2.375, 6.061, 3.28], [4.501, 3.705, 4.288], [10.489, 5.613, 7.426], [1.542, 5.741, 9.59], [3.757, 5.02, 8.487], [7.161, 2.051, 2.789], [8.034, 0.654, 0.322], [3.595, 3.429, 6.551], [0.938, 4.361, 4.156], [6.895, 2.979, 5.615], [10.73, 2.934, 5.989], [0.047, 4.801, 1.882], [0.326, 10.878, 7.171], [6.903, 3.924, 0.438], [8.954, 10.571, 8.59], [6.045, 6.393, 9.879], [7.49, 5.196, 6.108], [8.114, 4.222, 8.956], [8.905, 9.482, 2.333], [5.095, 1.767, 7.206], [8.524, 8.095, 10.883], [0.686, 0.997, 9.105], [3.477, 3.326, 1.491], [8.885, 1.893, 5.072], [0.706, 7.596, 2.376], [1.816, 4.831, 0.324], [1.58, 2.11, 3.557], [7.124, 5.197, 3.229], [11.042, 2.996, 8.324], [1.629, 8.346, 0.036]]}}, "run_times": ["melt and quenches on learned NEPs in LAMMPS, and an anneal on PET-MAD-S 1.6, 6 runs (100 atoms): 4,095 to 4,164 s each on 4 vCPUs (AMD EPYC).", "r²SCAN+rVV10 relaxation in VASP, 6 runs (100 atoms): 285 to 917 s each on 16 vCPUs (AMD EPYC, Intel Xeon).", "r²SCAN response to a field in VASP, with no result, 3 runs: 55 to 70 s each on 16 vCPUs (AMD EPYC, Intel Xeon).", "r²SCAN+rVV10 elastic constants in VASP, 6 runs (100 atoms): 665 to 1,048 s each on 16 vCPUs (AMD EPYC, Intel Xeon).", "HSE06 levels in VASP, 4 runs (100 atoms): 97 to 497 s each on 16 vCPUs (AMD EPYC, Intel Xeon).", "r²SCAN optical spectrum in VASP, 4 runs (100 atoms): 431 to 607 s each on 16 vCPUs (AMD EPYC, Intel Xeon).", "r²SCAN response to a field in VASP (100 atoms): 1,439 s on 16 vCPUs (AMD EPYC).", "a step, with no result: 12,551 s on 16 vCPUs (AMD EPYC)."]}